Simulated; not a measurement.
{"series": "F in place of C at the dislocations of 4H-SiC", "what_changes": "the dislocation", "about": "These values are gathered from the members' own records, and the series may have further members that aren't given here. A pair of members is compared in the methods that have both. The methods disagree on it if two put it in opposite orders, each by more than any stated margin, and it's otherwise too close to tell if one is within that margin. Signs are counted likewise. A percentage is null where the mean size is within the margin. Agreement between methods doesn't show that they're right.", "quantities": [{"quantity": "the binding energy at the best place found, with the Fermi level at mid-gap unless a note says otherwise, in eV (positive for attraction)", "methods_and_checks": ["Plane-wave PAW DFT, on periodic arrays of dislocations 1 to 4 nm apart. r²SCAN relaxed the structures, and the other methods are single points. This kind of calculation missed its small check against measurements. In Si, r²SCAN binds neutral O 44% and neutral B 90% more strongly than measured, and neutral Au 53% more weakly, though measurements average over sites. A weaker check of sites, mostly against images of nitride alloys, passed with 9 of 10: in eight cases in GaN, AlN and diamond (four from one experiment) r²SCAN puts the solute on the observed side of the core, as its size alone would, and in GaN it picks the dislocation that gathers more Al, but not the one that gathers more Mg. Binding energies in other hosts, and the charge levels, are unchecked."], "members": [{"member": "basal 30° Shockley partial (C core)", "note": "Its charge is +1 at the core and +1 in the perfect crystal.", "r²SCAN": 3.53, "HSE06": 3.37, "dielectric-dependent r²SCAN hybrid": 3.61}, {"member": "basal 30° Shockley partial (Si core)", "note": "Its charge is +1 at the core and +1 in the perfect crystal.", "r²SCAN": 1.82, "HSE06": 1.81, "dielectric-dependent r²SCAN hybrid": 1.88}, {"member": "basal 90° Shockley partial (C core; double period)", "note": "Its charge is +1 at the core and +1 in the perfect crystal.", "r²SCAN": 3.74, "HSE06": 3.62, "dielectric-dependent r²SCAN hybrid": 3.82}, {"member": "basal 90° Shockley partial (C core; single period)", "note": "Its charge is +1 at the core and +1 in the perfect crystal. Its record lists doubts.", "r²SCAN": 3.8, "HSE06": 3.68, "dielectric-dependent r²SCAN hybrid": 3.88}, {"member": "basal 90° Shockley partial (Si core; double period)", "note": "Its charge is +1 at the core and +1 in the perfect crystal.", "r²SCAN": 2.34, "HSE06": 2.31, "dielectric-dependent r²SCAN hybrid": 2.39}, {"member": "basal 90° Shockley partial (Si core; single period)", "note": "Its charge is +1 at the core and +1 in the perfect crystal. Its record lists doubts.", "r²SCAN": 2.25, "HSE06": 2.23, "dielectric-dependent r²SCAN hybrid": 2.31}, {"member": "Frank partial of vacancy type (C core)", "note": "Its charge is +1 at the core and +1 in the perfect crystal. Its record lists doubts.", "r²SCAN": 4.08, "HSE06": 4.05, "dielectric-dependent r²SCAN hybrid": 4.3}, {"member": "Frank partial of vacancy type (Si core)", "note": "Its charge is 0 at the core and +1 in the perfect crystal.", "r²SCAN": 2.86, "HSE06": 2.64, "dielectric-dependent r²SCAN hybrid": 2.8}, {"member": "threading edge (a-type) dislocation", "note": "Its charge is 0 at the core and +1 in the perfect crystal. In r²SCAN the clean cell would itself take up charge at that Fermi level, so the neutral line isn't the true reference there. Its record lists other doubts.", "r²SCAN": 5.48, "HSE06": 5.34, "dielectric-dependent r²SCAN hybrid": 5.55}], "agreement": {"margin": 0.03, "all methods": {"on_each_member's_sign": {"agree": 9, "disagree": 0}, "on_each_pair's_order": {"agree": 36, "disagree": 0}}, "HSE06 against r²SCAN": {"on_each_member's_sign": {"agree": 9, "disagree": 0}, "on_each_pair's_order": {"agree": 36, "disagree": 0}, "mean_difference": -0.0944, "mean_absolute_difference_as_percent_of_the_mean_size": 2.8, "mean_absolute_difference_in_changes_between_members_as_percent_of_their_mean_size": 6.6}, "dielectric-dependent r²SCAN hybrid against r²SCAN": {"on_each_member's_sign": {"agree": 9, "disagree": 0}, "on_each_pair's_order": {"agree": 36, "disagree": 0}, "mean_difference": 0.0711, "mean_absolute_difference_as_percent_of_the_mean_size": 2.5, "mean_absolute_difference_in_changes_between_members_as_percent_of_their_mean_size": 5.3}}}]}